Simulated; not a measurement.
{"formula": "Pd8As2Te", "space_group": "C2/m", "property": "Bader charges", "method": {"name": "r²SCAN, with Bader's analysis of the density", "program": "our DFT code", "known_error": "In our tests on over 100 crystals, our DFT code's and VASP's mean charges of an element differed by 0.01 e in the median, and by about 0.3 e at most, in perchlorates, where our DFT code's match a calculation with all the electrons."}, "notes": ["Sites are numbered by element in the order of the structure's list, and are given only where an element's atoms differ by 0.05 e or more.", "A Bader charge is not an oxidation state: in a salt it's usually smaller, and in an alloy it also counts how the atoms share the space.", "Our own script averages the atoms' charges, and gives any maximum of the density on a bond between two like atoms of a non-metal or metalloid to those atoms.", "Electrons between the atoms, as in an electride, count as an atom's unless the density has a maximum there.", "The values leave out spin–orbit coupling."], "values": {"mean_charges_e": {"Pd": -0.08, "As": 0.17, "Te": 0.27}, "charges_of_unlike_sites_e": {"Pd1": -0.1, "Pd2": -0.08, "Pd3": -0.01, "Pd4": -0.12}, "mean_basin_volumes_Å3": {"Pd": 16.1, "As": 13.9, "Te": 20.4}}, "structure": {"cell": {"a": 14.978, "b": 4.021, "c": 6.37, "beta": 112.43}, "sites": [["Pd", "4i", 0.0924, 0, 0.4634], ["Pd", "4i", 0.176, 0, 0.9539], ["Pd", "4i", 0.3062, 0, 0.6945], ["Pd", "4i", 0.4634, 0, 0.2467], ["As", "4i", 0.3136, 0, 0.3173], ["Te", "2a", 0, 0, 0]], "relaxed_in": "r²SCAN", "starting_structure": "a calculated one from the Alexandria database"}, "ground_state": {"method": "r²SCAN", "program": "our DFT code", "energy_above_hull_meV_per_atom": 24, "magnetic_order": "none"}, "run_times": {"this_property": ["Our DFT code, r²SCAN single point with Bader charges (11 atoms, 512 k-points): 23 s on 16 vCPUs (AMD EPYC)."]}}